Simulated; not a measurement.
{"formula": "BeAl6O10", "space_group": "P2_1/c", "property": "relaxed structure and ground state", "method": {"name": "vdW-DF-cx", "program": "VASP 6.6.1", "in_general": "The crystal is relaxed with density functional theory in VASP, a plane-wave PAW code, using vdW-DF-cx, a nonlocal van der Waals functional, with spin. DFT starts from a learned potential's guess (PET-MAD or PET-OMat) where that lies near the starting structure, and from the starting structure too where the guess goes far. A few collinear magnetic orders are tried wherever a moment survives, and the relaxation keeps the starting symmetry unless such an order lowers it. All this is at 0 K, for perfectly ordered crystals, without zero-point energy, spin–orbit coupling or a Hubbard U. VASP gives the energies, forces and stresses, and our own optimiser moves the atoms and the cell, with the stress corrected for the finite cutoff."}, "values": {"volume_Å3_per_atom": 8.79, "density_g_per_cm3": 3.68, "formation_energy_eV_per_atom": -3.137, "band_gap_eV": 5.42, "least_direct_gap_eV": 5.42, "magnetic_order": "none"}, "structure": {"cell": {"a": 8.965, "b": 13.886, "c": 9.598, "beta": 90.03}, "sites": [["Be", "4e", 0.1553, 0.1442, 0.1255], ["Be", "4e", 0.3447, 0.6453, 0.3728], ["Al", "4e", 0.058, 0.1491, 0.4593], ["Al", "4e", 0.123, 0.6406, 0.5449], ["Al", "4e", 0.1297, 0.5411, 0.2799], ["Al", "4e", 0.1304, 0.7483, 0.294], ["Al", "4e", 0.14, 0.5422, 0.8069], ["Al", "4e", 0.1452, 0.1559, 0.7904], ["Al", "4e", 0.3541, 0.6553, 0.039], ["Al", "4e", 0.3653, 0.0399, 0.0301], ["Al", "4e", 0.3659, 0.0426, 0.558], ["Al", "4e", 0.3696, 0.2483, 0.0451], ["Al", "4e", 0.3763, 0.1404, 0.2947], ["Al", "4e", 0.4438, 0.6488, 0.7059], ["O", "4e", 0.0006, 0.0589, 0.8525], ["O", "4e", 0.0051, 0.7433, 0.6307], ["O", "4e", 0.0067, 0.0492, 0.363], ["O", "4e", 0.0087, 0.6555, 0.8681], ["O", "4e", 0.0199, 0.6464, 0.376], ["O", "4e", 0.2418, 0.6489, 0.7108], ["O", "4e", 0.2458, 0.0561, 0.7099], ["O", "4e", 0.2445, 0.15, 0.9704], ["O", "4e", 0.2441, 0.2377, 0.2059], ["O", "4e", 0.2487, 0.5556, 0.4473], ["O", "4e", 0.2483, 0.0533, 0.1996], ["O", "4e", 0.2541, 0.6509, 0.2182], ["O", "4e", 0.2554, 0.7383, 0.4548], ["O", "4e", 0.2584, 0.5521, 0.9609], ["O", "4e", 0.2598, 0.1497, 0.4609], ["O", "4e", 0.4798, 0.1482, 0.1276], ["O", "4e", 0.4923, 0.1535, 0.6193], ["O", "4e", 0.4939, 0.5492, 0.609], ["O", "4e", 0.4949, 0.2431, 0.3825], ["O", "4e", 0.4978, 0.5589, 0.1053]], "relaxed_in": "vdW-DF-cx", "starting_structure": "a measured one from the Crystallography Open Database", "before_relaxation": {"space_group": "P2_1/c", "cell": {"a": 8.924, "b": 13.812, "c": 9.548, "beta": 90.03}, "sites": [["Be", "4e", 0.1557, 0.1441, 0.1254], ["Be", "4e", 0.3444, 0.645, 0.3722], ["Al", "4e", 0.0586, 0.1494, 0.4588], ["Al", "4e", 0.1229, 0.6407, 0.5451], ["Al", "4e", 0.1289, 0.5412, 0.2797], ["Al", "4e", 0.1301, 0.7484, 0.2944], ["Al", "4e", 0.1405, 0.542, 0.8074], ["Al", "4e", 0.1456, 0.1559, 0.7904], ["Al", "4e", 0.3535, 0.6554, 0.0389], ["Al", "4e", 0.3653, 0.0397, 0.0301], ["Al", "4e", 0.3657, 0.0426, 0.5586], ["Al", "4e", 0.3702, 0.2484, 0.0456], ["Al", "4e", 0.3768, 0.1405, 0.2951], ["Al", "4e", 0.4433, 0.6489, 0.7055], ["O", "4e", 0.0005, 0.059, 0.852], ["O", "4e", 0.0046, 0.7432, 0.6312], ["O", "4e", 0.008, 0.0497, 0.3624], ["O", "4e", 0.0087, 0.6556, 0.8692], ["O", "4e", 0.02, 0.6464, 0.3767], ["O", "4e", 0.2416, 0.6487, 0.7108], ["O", "4e", 0.245, 0.0557, 0.7097], ["O", "4e", 0.2454, 0.1501, 0.9704], ["O", "4e", 0.2447, 0.2379, 0.206], ["O", "4e", 0.2482, 0.5555, 0.4472], ["O", "4e", 0.2492, 0.0535, 0.1999], ["O", "4e", 0.2531, 0.651, 0.2179], ["O", "4e", 0.2548, 0.7387, 0.4546], ["O", "4e", 0.259, 0.552, 0.961], ["O", "4e", 0.2604, 0.1498, 0.461], ["O", "4e", 0.4797, 0.1485, 0.1285], ["O", "4e", 0.4919, 0.1533, 0.6204], ["O", "4e", 0.4936, 0.5497, 0.608], ["O", "4e", 0.4957, 0.2431, 0.3832], ["O", "4e", 0.4972, 0.5592, 0.1052]]}}, "measured": ["The calculation began from the structure of COD 1531069 (Alimpiev et al., Journal of Crystal Growth, 2002)."], "notes_on_the_results": {"notes": ["Relaxed BeAl₆O₁₀: space group P2_1/c, 136 atoms in the primitive cell, 8.79 Å³ per atom, 3.68 g/cm³", "Neighbours: Be1 and Be2 have 4 O at 1.57 to 1.71 Å [BeO₄ tetrahedron, angles 97 to 122°]. Al1 and Al12 have 4 O at 1.73 to 1.82 Å [AlO₄ tetrahedron, angles 106 to 117°]. Al2, Al3, Al4, Al8, Al10 and Al11 have 6 O at 1.83 to 2.05 Å [AlO₆ octahedron, uneven bonds, angles 79 to 104°]. Al5, Al6, Al7 and Al9 have 6 O at 1.82 to 2.05 Å [AlO₆ octahedron, uneven bonds, angles 77 to 105°]. O1, O2, O4, O17, O19 and O20 have 4 Al at 1.76 to 2.05 Å. O3 and O18 have 3 Al at 1.73 to 1.85 Å. O5, O8, O9, O10, O11, O12, O13 and O16 have 1 Be at 1.57 to 1.71 Å and 3 Al at 1.86 to 2.05 Å. O6 and O15 have 4 Al at 1.81 to 2.00 Å. O7 and O14 have 3 Al at 1.82 to 1.88 Å. The shortest Be–Al distance is 2.51 Å and Al–Al 2.72 Å.", "Formation energy: −3.137 eV per atom, from hcp Be (space group P6_3/mmc), fcc Al (space group Fm-3m) and O₂ molecules.", "Magnetism: no moments survive from a start with parallel spins.", "Band gap (vdW-DF-cx): 5.42 eV, direct, at Γ."]}, "run_times": {"this_calculation": ["The learned potential PET-MAD, first guess at the structure, which DFT may not use (136 atoms): 37 s on 4 vCPUs (AMD EPYC).", "VASP, vdW-DF-cx single point, 2 runs (136 atoms): 16 min (4 k-points, spin-polarised, light settings) and 30 min (24 k-points) on 32 vCPUs.", "The learned potential PET-OMat, finite-difference Hessian to precondition DFT's relaxation (136 atoms): 1.8 min on 4 vCPUs (AMD EPYC).", "VASP, vdW-DF-cx relaxation (136 atoms, 4 k-points, 3 steps): 29 min on 32 vCPUs (AMD EPYC).", "VASP, vdW-DF-cx single point with band energies (136 atoms, 8 k-points, bands at 49 k-points): 74 min on 32 vCPUs (AMD EPYC).", "Together these used 79 vCPU-hours."]}}